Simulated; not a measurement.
{"formula": "K3Sr2PuO6", "space_group": "C2/m", "property": "magnetic ground state among collinear orders", "method": {"name": "r²SCAN+U (U = 1 eV on Pu)", "program": "dft", "known_error": "Our tests don't give its error for the magnetic order of a compound of Np or Pu, and it can choose the wrong order, or give one to a crystal that really has none."}, "notes": ["The moments are spins alone, and a site's is that within a sphere whose radius is about 0.4 of its atom's shortest bond.", "A label such as O1 counts that element's sites, in the structure's order.", "The values with spin–orbit coupling rest on a further run, with no atom moved and the spins started along c. All the others leave it out. A small change in an actinide's spin doesn't show that the coupling matters little.", "The moments on plutonium are the spins alone, without the orbital moment, which opposes the spin and is usually as large or larger. The real moments on plutonium, and their order, may be quite different, or they may vanish."], "caution": "Some of these results are doubtful; see the notes after them.", "values": {"magnetic_order": "ferromagnetic", "kind_of_order_is_decided_in_this_method": false, "net_moment_μB_per_formula_unit": 3.0, "magnetisation_T": 0.17, "site_moments_μB": {"Pu": 2.82, "O1": -0.04, "O2": -0.04}, "with_spin_orbit": {"sizes_of_spin_moments_μB": {"Pu": 2.64}, "net_spin_moment_μB_per_formula_unit": 2.84}, "without_it_on_the_same_k_points": {"sizes_of_spin_moments_μB": {"Pu": 2.82}, "net_spin_moment_μB_per_formula_unit": 3.0}, "list_of_orders": [{"order": "spins opposed in 2/3 of the Pu–Pu pairs at 6.26 Å, none at 6.53 Å and all at 7.45 Å", "energy_meV_per_magnetic_atom": -0.1}, {"order": "spins opposed in 2/3 of the Pu–Pu pairs at 6.26 Å, all at 6.53 Å and all at 7.45 Å", "energy_meV_per_magnetic_atom": -0.1}, {"order": "spins opposed in 2/3 of the Pu–Pu pairs at 6.26 Å, none at 6.53 Å and none at 7.45 Å", "energy_meV_per_magnetic_atom": -0.1}, {"order": "spins opposed in 2/3 of the Pu–Pu pairs at 6.26 Å, all at 6.53 Å and none at 7.45 Å", "energy_meV_per_magnetic_atom": 0.0}, {"order": "parallel spins", "energy_meV_per_magnetic_atom": 0}]}, "structure": {"cell": {"a": 6.264, "b": 10.842, "c": 6.526, "beta": 108.82}, "sites": [["K", "2a", 0, 0, 0], ["K", "4g", 0, 0.3329, 0], ["Sr", "4h", 0, 0.1667, 0.5], ["Pu", "2d", 0, 0.5, 0.5], ["O", "4i", 0.2745, 0, 0.6923], ["O", "8j", 0.2104, 0.3545, 0.6942]], "relaxed_in": "r²SCAN+U (U = 1 eV on Pu)", "starting_structure": "a calculated one from the Alexandria database"}, "ground_state": {"method": "r²SCAN+U", "program": "dft", "energy_above_hull_meV_per_atom": 0}, "notes_on_the_results": {"notes": ["By their coarse meshes of k-points, the list's energies can be several meV off.", "The lowest orders that were compared lie within 1 meV per magnetic atom of each other, so in this method the crystal would order only below about 10 K, if at all, unless other pairs of spins couple more strongly.", "The magnetic order is undecided, since the lowest states are too close to rank with confidence. One of them has opposed spins and no net moment, and the values are for another.", "No state is clearly lower than this one, of those found from seven collinear starts. The list's distances and energies, per Pu, are from rougher runs with fewer k-points, on the structure relaxed from parallel spins. With the full k-points, and relaxed only where that promised a gain, the best other state lies 0.1 meV per Pu lower. That is so slight that parallel spins are shown by convention. In the rougher runs, an opposed order at −0.1 meV per Pu has a gap in r²SCAN+U that is 0.06 eV wider than parallel spins'. The list leaves out further states, from 0.0 up.", "The electrons with a U may settle in several states, and this is the lowest that a search found in this cell. A run that starts from free atoms' orbitals, with high parallel spins, ends instead in another insulating state. That lies 10 meV per atom above the lowest state that a search of the orbitals finds, with both on a starting guess that a learned potential had relaxed and DFT hadn't."]}}